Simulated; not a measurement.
{"formula": "Ta2WSi6", "space_group": "C222", "property": "Bader charges", "method": {"name": "r²SCAN, with Bader's analysis of the density", "program": "our DFT code", "known_error": "In our tests on over 100 crystals, our DFT code's and VASP's mean charges of an element differed by 0.01 e in the median, and by about 0.3 e at most, in perchlorates, where our DFT code's match a calculation with all the electrons."}, "notes": ["A Bader charge is not an oxidation state: in a salt it's usually smaller, and in an alloy it also counts how the atoms share the space.", "Our own script averages the atoms' charges, and gives any maximum of the density on a bond between two like atoms of a non-metal or metalloid to those atoms.", "Electrons between the atoms, as in an electride, count as an atom's unless the density has a maximum there.", "The values leave out spin–orbit coupling."], "structure": {"cell": {"a": 4.706, "b": 8.234, "c": 6.522}, "sites": [["Ta", "4k", 0.25, 0.25, 0.6657], ["W", "2a", 0, 0, 0], ["Si", "4g", 0, 0.3399, 0], ["Si", "8l", 0.2398, 0.4217, 0.3317]], "relaxed_in": "r²SCAN", "starting_structure": "a calculated one, made by putting other elements into a structure from the Materials Project or the Crystallography Open Database and relaxing it with the learned potential PET-OMat"}, "values": {"mean_charges_e": {"Ta": 0.94, "W": 0.21, "Si": -0.35}, "mean_basin_volumes_Å3": {"Ta": 13.5, "W": 15.6, "Si": 14.0}}, "ground_state": {"method": "r²SCAN", "program": "our DFT code", "energy_above_hull_meV_per_atom": 30, "magnetic_order": "none"}, "run_times": {"this_property": ["Our DFT code, r²SCAN single point with Bader charges (9 atoms, 756 k-points): 36 s on 4 vCPUs (AMD EPYC)."]}}